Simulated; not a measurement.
{"formula": "TiTe", "space_group": "P6_3/mmc", "property": "phonon-limited electrical resistivity", "method": {"name": "An attempt at harmonic phonons and their coupling to each spin's electrons by linear response in PBEsol, without spin–orbit coupling", "program": "dft", "known_error": "It leaves out magnons and disorder of the spins, and in our tests it gave 0.24 to 0.79 times the measured resistivities of seven magnets that are ordered at 300 K, and Fe's current a polarisation of 21%, against 77% measured in a film (arXiv:2412.20531)."}, "notes": ["It's in PBEsol since the DFT code's linear response in r²SCAN doesn't take magnets.", "The remaining notes are on the crystal's structure and ground state.", "A real form can lie above another if it is made at high pressure or temperature. DFT can also misrank two forms, as r²SCAN puts rutile above anatase, and hcp Co above bcc."], "caution": "The crystal's structure or ground state is in some doubt; see the notes after the results.", "structure": {"cell": {"a": 3.93, "c": 6.932}, "sites": [["Ti", "2a", 0, 0, 0], ["Te", "2c", "1/3", "2/3", 0.25]], "relaxed_in": "r²SCAN", "starting_structure": "a measured one from the Crystallography Open Database"}, "values": {"resistivity_300K_microohm_cm": null}, "ground_state": {"method": "r²SCAN", "program": "dft", "energy_above_hull_meV_per_atom": 57, "magnetic_order": "antiferromagnetic", "kind_of_order_is_decided_in_this_method": false}, "notes_on_the_results": {"notes": ["No value is given. PBEsol loses its moments, so the response would be of another state than the ground state's. Either state may be the real one.", "The remaining notes are on the crystal's structure and ground state.", "Its volume ends 13% larger and its cell's c ends 8% longer than in the measured structure from which it began, which is beyond the usual error.", "Another structure of this formula, one built by analogy with a form of ZrTe, in space group Pnma, lies 15 meV per atom below the crystal.", "The magnetic order is undecided, since the states that were compared may fill their orbitals differently. Only some starts reach its moments, and DFT often gives such a metal moments that the real one lacks, so this one's may not be real.", "In its magnetic order, a distortion strains the crystal by up to 0.6%, which is averaged out in the structure that is given."]}, "run_times": {"this_property": ["PBEsol single point, 3 runs (8 atoms): from 8 s (54 k-points, spin-polarised) to 33 s (540 k-points, spin-polarised) on 4 vCPUs (AMD EPYC), summing to 56 s.", "PBEsol relaxation (8 atoms, 192 k-points, spin-polarised, 7 steps): 11 s on 16 vCPUs (AMD EPYC).", "PBEsol relaxation (8 atoms, 250 k-points, 3 steps): 15 s on 4 vCPUs (AMD EPYC).", "Together these used 7.7 vCPU-minutes."]}}